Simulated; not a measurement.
{"formula": "Th3HgC", "space_group": "Pm-3m", "property": "plasma frequency and Fermi velocity", "method": {"name": "r²SCAN", "program": "The DFT code and BoltzTraP2 26.3.1", "known_error": "In our tests on 28 metals, its plasma frequencies missed the measured ones by 13% in the median and were mostly too high, most of all in the magnets Fe and FeSn, at 1.7 and 2.6 times the measured."}, "notes": ["BoltzTraP2 interpolated the bands from 70 irreducible k-points. The sums over the Fermi surface are at 300 K, without spin–orbit coupling. The plasma frequency is Drude's, unscreened. All electrons are taken to have one mean free path λ, which isn't calculated. Correlations that make electrons heavier are left out."], "caution": "The crystal's structure or ground state is in some doubt; see the notes after the results.", "structure": {"cell": {"a": 5.071}, "sites": [["Th", "3c", 0, 0.5, 0.5], ["Hg", "1a", 0, 0, 0], ["C", "1b", 0.5, 0.5, 0.5]], "relaxed_in": "r²SCAN", "starting_structure": "a calculated one, made by putting other elements into a structure from the Materials Project or the Crystallography Open Database and relaxing it with the learned potential PET-OMat"}, "values": {"plasma_frequency_eV": 4.44, "rms_fermi_velocity_1e5_m_per_s": 5.51, "resistivity_times_mean_free_path_1e-16_ohm_m2": 14.0}, "ground_state": {"method": "r²SCAN", "program": "dft", "energy_above_hull_meV_per_atom": 72, "magnetic_order": "none"}, "notes_on_the_results": {"notes": ["On their own k-mesh, these sums have 0.65 states per eV and atom at the Fermi level.", "The remaining notes are on the crystal's structure and ground state.", "The crystal lies 72 meV per atom above another structure of this formula, one from OQMD in space group Cmcm."]}, "run_times": {"this_property": ["r²SCAN single point with band energies, 3 runs (5 atoms, 500 k-points): from 10 s (bands at 35 k-points) to 23 s (bands at 320 k-points) on 4 vCPUs (Intel Xeon), summing to 45 s.", "BoltzTraP2, band interpolation and Boltzmann transport, 2 runs (5 atoms, 7 bands): 10 s (35 irreducible k-points) and 10 s (70 irreducible k-points) on 4 vCPUs (Intel Xeon).", "Together these used 4.3 vCPU-minutes."]}}